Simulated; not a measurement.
{"step": "CH2N(CH2)CH2* → CH2N(CH)CH2* + H*", "face": "Pt(111)", "about": "Part of a network of reactions for the thermal atomic layer deposition of Pt on itself. The slab was cut from the crystal at rev-vdW-DF2's lattice (a = 3.954 Å), and is 6.8 Å thick, with its lowest 50% of atoms held. In rev-vdW-DF2's tests of this slab with Cl, CO and an adatom, a finer k-mesh than the energies' moved an energy of adsorption by up to 0.02 eV (1.5%), a wider cell (where the site was the same) by 0.03 eV (1.7%), and more held layers by 0.04 eV (2.7%), where the percentages are of those energies' mean size.", "method": "Plane-wave PAW DFT in our DFT code. rev-vdW-DF2 made the structures and vibrations, from starts that learned potentials proposed, and r²SCAN+rVV10, optB88-vdW and RPBE are single points on those structures. optB88-vdW is close kin to rev-vdW-DF2, so their agreement shows little, and RPBE has no dispersion, so it binds large fragments too weakly. A star marks what is adsorbed. Each fragment is alone in its cell on a clean face, where a film that grows is crowded and rough. Energies are electronic, with no zero-point energy unless they say so. The slab is Pt76, with its lowest 38 atoms held, in a cell of 1.29 nm² by 25 Å, with a dipole correction. Its k-mesh is 2×2 shifted for structures and 3×3 shifted for energies, which are extrapolated from a Gaussian smearing of 0.2 eV. Each energy had a search for lower electronic states. rev-vdW-DF2's also tested for a magnet, and the other methods have spin only where it found one. Wavenumbers are with the slab held still, so by the reduced mass the stretch of a bond to one of its atoms is too low, by up to about half where that atom is much the lighter. Reactants and products are each at their lowest found, and apart, from runs that aren't among those timed here. Atoms count as bonded within 1.22 times the sum of their covalent radii plus 0.1 Å, and hollows of different stacking aren't told apart.", "search": "The learned potential PET-MAD began 18 scans and 40 guesses with the bonds half made, and refined the lowest, which it also tried at 24 other places. Another learned potential climbed from 32 copies of the lowest tops. DFT tried 2 of the lowest paths, and a lower one may exist. Moves between sites and conformers are taken to be faster than the step. One calculator jumped between all these structures, which is the likely cause of any warning on its trajectory's energy.", "known_errors": ["Against 15 barriers of small molecules on Ru, Rh, Ir and NiAl, derived from measurements (three are those of functionals that match molecular beams, one of them RPBE), the mean absolute error was 0.41 eV (46% of the mean size) in rev-vdW-DF2, 0.50 (55%) in r²SCAN+rVV10, 0.35 (39%) in optB88-vdW and 0.16 (18%) in RPBE. On average rev-vdW-DF2 put the 7 from the gas 0.56 eV (77%) too low, the 5 splittings on the surface 0.29 eV (31%) too low and the 3 recombinations 0.28 eV (22%) too high. In rev-vdW-DF2, 29 differences between them of over 0.2 eV (0.87 on average) were 58% off, and 86% had the right sign. So rev-vdW-DF2 missed our pass mark (0.2 eV and 25%, with differences under 50% off and 85% right in sign). RPBE met it. Trends between faces are barely tested. No measured case had a halogen, a precursor or a large ligand, or was on Mo or a silicide.", "A random 162 steps were searched again on PET-MAD alone, about three times as hard and from another seed. In rev-vdW-DF2 its top was over 0.1 eV lower (about 14% of a typical barrier) in 24, and that much higher in 11. Only 10 of the lower ones were converged saddles that lead to the products, and those were at most 0.5 eV lower.", "As a test of the program alone, VASP made r²SCAN+rVV10 single points on the same structures for 1099 steps of smaller fragments without spin. Its barriers differed from our DFT code's by a mean 0.004 eV (0.6% of their mean size), and by at most 0.03."], "outcome": "The top is a saddle that was converged on DFT's forces, with a negative curvature along its mode. DFT relaxations from its two sides gave the structures before and after it. Those could stop at 0.05 eV/Å, so either may be a shelf and no true minimum.", "top_above_the_reactants_eV": {"rev-vdW-DF2": 1.59, "r²SCAN+rVV10": 1.55, "optB88-vdW": 1.7, "RPBE": 1.73, "range": "0.18 eV, 11% of their mean size (0.15 eV without RPBE)"}, "reaction_energy_eV": {"rev-vdW-DF2": 0.89, "r²SCAN+rVV10": 0.79, "optB88-vdW": 1.02, "RPBE": 1.04, "range": "0.25 eV, 27% of their mean size (0.23 eV without RPBE)", "signs": "agree"}, "rates": {"about": "By transition-state theory, at kT/h over the highest in free energy of the top and the two sides, with no tunnelling, diffusion or count of equivalent paths. Where two fragments meet, a constant is per site, and is to be multiplied by both coverages. The adsorbate's atoms vibrate harmonically on a rigid slab, with imaginary modes and those under 50 cm⁻¹ raised to that, which understates the entropy of what is loosely bound.", "°C": [200, 300, 400], "forward": {"rev-vdW-DF2_zero_point_change_to_the_top_eV": -0.17, "rev-vdW-DF2_prefactor_over_the_top_at_300_°C_per_s": "6.1e+12", "log10_rate_constant_per_s": {"rev-vdW-DF2": [-2.4, 0.4, 2.3], "r²SCAN+rVV10": [-2.0, 0.7, 2.5], "optB88-vdW": [-3.6, -0.6, 1.4], "RPBE": [-3.8, -0.9, 1.2], "range": [1.8, 1.6, 1.3], "range_without_RPBE": [1.6, 1.3, 1.1]}}, "backward": {"rev-vdW-DF2_zero_point_change_to_the_top_eV": 0.03, "rev-vdW-DF2_prefactor_over_the_top_at_300_°C_per_s": "8.9e+12", "log10_rate_constant_per_s": {"rev-vdW-DF2": [5.2, 6.6, 7.5], "r²SCAN+rVV10": [4.4, 6.0, 7.0], "optB88-vdW": [5.4, 6.7, 7.7], "RPBE": [5.3, 6.7, 7.6], "range": [1.0, 0.7, 0.7], "range_without_RPBE": [1.0, 0.7, 0.7]}}}, "in_rev-vdW-DF2": {"apart": {"CH2N(CH2)CH2*": "C to 1 Pt (×3)", "CH2N(CH)CH2*": "C to 2 Pt; C to 1 Pt (×2)", "H*": "H to 3 Pt"}, "along_the_path": {"before": {"eV_against_the_top_on_the_structures_mesh": -1.58, "parting_C8–H10_Å": 1.1, "bonded": "C to 1 Pt (×3)"}, "top": {"eV_against_the_top_on_the_structures_mesh": 0.0, "parting_C8–H10_Å": 1.6, "bonded": "C to 1 Pt (×2); C to 2 Pt; H to 1 Pt"}, "after": {"eV_against_the_top_on_the_structures_mesh": -0.64, "parting_C8–H10_Å": 3.21, "bonded": "C to 1 Pt (×2); C to 2 Pt; H to 2 Pt"}}, "at_the_top": {"bonds_to_the_slab_Å": {"C1–Pt(s)": [2.14], "C5–Pt(s)": [2.09], "C8–Pt(s)": [2.04, 2.23], "H10–Pt(s)": [1.63]}, "own_bonds_Å": {"C1–N4": 1.44, "N4–C5": 1.41, "N4–C8": 1.46}, "bader_charge_e": 0.14, "bader_charges_e": {"C1": 0.28, "N4": -0.99, "C5": 0.32, "C8": 0.16}, "work_function_eV": {"clean": 5.95, "with_it": 5.05}, "d_band_centre_of_the_bonded_atoms_when_clean_eV": -2.18, "largest_move_of_a_slab_atom_Å": 0.27, "wavenumbers_cm-1": "880i 154 181 225 355 438 449 490 517 576 593 741 787 818 866 949 978 1086 1088 1163 1228 1289 1404 1438 1913 2979 2985 2995 3062 3074", "structure_Å": "C1 0.00 0.00 2.20; H2 -0.68 0.62 2.80; H3 -0.01 -1.05 2.50; N4 1.33 0.54 2.27; C5 1.42 1.94 2.10; H6 2.39 2.35 2.42; H7 0.57 2.46 2.53; C8 2.39 -0.27 1.69; H9 2.75 -1.03 2.40; H10 3.73 0.58 1.89; Pt(s) -0.79 0.08 0.21; Pt(s) 1.34 2.00 0.01; Pt(s) 1.73 -1.19 -0.01; Pt(s) 3.87 0.61 0.27"}}, "run_times": ["a search for a fragment's poses with the learned potential PET-MAD (86 atoms): 717 s on 16 vCPUs (Intel Xeon).", "a search for a step's saddles with the learned potential PET-MAD (86 atoms): 468 s on 16 vCPUs (Intel Xeon).", "rev-vdW-DF2 search for a saddle and its ends in our DFT code, with the learned potential PET-MAD choosing the steps (86 atoms): 1,081 s on 16 vCPUs (AMD EPYC).", "rev-vdW-DF2 relaxation of a slab in our DFT code (76 atoms): 85 s on 16 vCPUs (Intel Xeon).", "rev-vdW-DF2 single point on a slab in our DFT code, with a search for lower electronic states, 3 runs (76 to 86 atoms): 26 to 501 s each on 16 vCPUs (AMD EPYC).", "r²SCAN+rVV10 single point on a slab in our DFT code, with a search for lower electronic states, 2 runs (76 to 86 atoms): 201 to 842 s each on 16 vCPUs (AMD EPYC, Intel Xeon).", "optB88-vdW single point on a slab in our DFT code, with a search for lower electronic states, 2 runs (76 to 86 atoms): 106 to 119 s each on 16 vCPUs (AMD EPYC, Intel Xeon).", "RPBE single point on a slab in our DFT code, with a search for lower electronic states, 2 runs (76 to 86 atoms): 65 to 88 s each on 16 vCPUs (AMD EPYC, Intel Xeon).", "searches for saddles and their ends with a learned potential, and not DFT (86 atoms): 19 s on one shared H100.", "rev-vdW-DF2 force constants of an adsorbate by finite differences in our DFT code, 2 runs (86 atoms): 841 to 854 s each on 16 vCPUs (AMD EPYC, Intel Xeon)."]}